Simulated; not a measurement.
{"formula": "Cs2Cr(NO3)5", "space_group": "P3_221", "property": "effective masses", "method": {"name": "r²SCAN+U without spin–orbit coupling or phonons, as the bare bands' conductivity masses, averaged over each edge's carriers at 300 K", "program": "The DFT code and BoltzTraP2 26.3.1"}, "notes": ["A carrier's mass is the harmonic mean over directions.", "The distance to the next band is the least at one k-point, among the states within 0.1 eV of the edge.", "A density-of-states mass is that of one band with both spins which would hold as many carriers.", "The moments are held in their order, which a real crystal may have lost at 300 K. Another order, even of nearly the same energy, can halve or double a heavy mass.", "Values are capped at 50 mₑ. A heavier mass is only rough, and the interpolation's noise can make it far too light.", "These masses can depend strongly on the U, and with the same U two codes differed by a quarter in one of our tests. Real carriers in such a crystal may hop as small polarons, which are left out.", "The remaining notes are on the crystal's structure and ground state.", "In our tests on oxides, the gap in r²SCAN with a U missed measured ones by 0.5 eV on average, and was about as often too wide as too narrow.", "r²SCAN+U can choose the wrong magnetic order, or give one to a crystal that really has none."], "caution": "Some of these results are doubtful; see the notes after them.", "structure": {"cell": {"a": 11.135, "c": 10.034}, "sites": [["Cs", "3a", 0.2961, 0, "2/3"], ["Cs", "3b", 0.4625, 0, "1/6"], ["Cr", "3a", 0.6914, 0, "2/3"], ["N", "3a", 0.9114, 0, "2/3"], ["N", "6c", 0.0923, 0.7482, 0.057], ["N", "6c", 0.244, 0.6846, 0.4222], ["O", "3a", 0.0192, 0, "2/3"], ["O", "6c", 0.0313, 0.7019, 0.6349], ["O", "6c", 0.0886, 0.8921, 0.3976], ["O", "6c", 0.1101, 0.61, 0.4003], ["O", "6c", 0.1319, 0.771, 0.1821], ["O", "6c", 0.1881, 0.4865, 0.0906], ["O", "6c", 0.1829, 0.8063, 0.9729], ["O", "6c", 0.3053, 0.6208, 0.4399]], "relaxed_in": "r²SCAN+U (U = 1 eV on Cr)", "starting_structure": "a measured one from the Crystallography Open Database"}, "values": {"electron_mass_mₑ": 14, "electron_masses_by_direction_mₑ": {"in the ab plane": "over 50", "along c": 4.6}, "electron_density_of_states_mass_mₑ": 6.6, "effective_density_of_conduction_states_at_300_K_per_cm3": 4.2e+20, "conduction_bottom_at": "H", "distance_to_the_next_conduction_band_of_its_spin_eV": 0.0, "distance_to_the_conduction_bottom_of_the_other_spin_eV": 0.14, "hole_mass_mₑ": 26, "hole_masses_by_direction_mₑ": {"in the ab plane": "over 50", "along c": 8.9}, "hole_density_of_states_mass_mₑ": 17, "effective_density_of_valence_states_at_300_K_per_cm3": 1.8e+21, "valence_top_at": "L", "distance_to_the_next_valence_band_of_its_spin_eV": 0.0, "distance_to_the_valence_top_of_the_other_spin_eV": 0.02}, "ground_state": {"method": "r²SCAN+U", "program": "dft", "energy_above_hull_meV_per_atom": 0, "magnetic_order": "ferromagnetic", "kind_of_order_is_decided_in_this_method": false}, "notes_on_the_results": {"notes": ["Electrons, whose edge lies at H: 1300 mₑ in the ab plane and 4.60 along c, with a harmonic mean of 13.7. Their density-of-states mass, that of one band with both spins which would hold as many carriers as all their valleys do, is 6.55 mₑ. At the edge's own wavevector, the next band of its spin lies 0.23 eV higher. Among the states within 0.1 eV of the edge, that vertical distance falls to zero. The other spin's edge lies about 0.14 eV higher.", "Holes, whose edge lies at L: 660 mₑ in the ab plane and 8.95 along c, with a harmonic mean of 26.1. Their density-of-states mass, that of one band with both spins which would hold as many carriers as all their valleys do, is 17.3 mₑ. Two bands of one spin meet at the edge, to within 5 meV. The other spin's edge lies about 0.02 eV lower.", "A check of the slopes at some points suggests that the interpolation makes the electrons about 8% too light.", "The remaining notes are on the crystal's structure and ground state.", "The magnetic order is undecided, since the lowest states are too close to rank with confidence.", "The gap depends on the order: in r²SCAN+U and on the same k-points, another state, with opposed spins and no net moment, has a gap that is 0.06 eV wider."], "on_the_method": {"known_error": "We have no test on magnets or on bands as narrow as its electrons' and holes', whose masses depend strongly on the functional and the U, and whose real carriers often hop as small polarons."}}, "run_times": {"this_property": ["r²SCAN+U single point with band energies, 8 runs (69 atoms, 48 k-points, spin-polarised): from 76 s (bands at 1 k-point) to 22 min (bands at 160 k-points) on 16 vCPUs, summing to 79 min.", "BoltzTraP2, band interpolation and Boltzmann transport (69 atoms, 39 bands, 131 irreducible k-points): 8 s on 4 vCPUs (AMD EPYC).", "Together these used 21 vCPU-hours."]}}